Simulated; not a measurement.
{"formula": "Sc6MgMn2", "space_group": "Immm", "property": "orbital make-up of the electronic states", "method": {"name": "r²SCAN, with Löwdin's projections of the states", "program": "our DFT code", "known_error": "In our tests on 61 crystals, our DFT code and VASP agreed within 0.05 eV on a centre and 1 point on a share nine times in ten, but another choice of orbitals often changes a share by 10 to 60% of itself, and typically moves a centre by 0.1 eV, or by 0.3 for an early metal's d and 0.7 for a metal's p."}, "notes": ["Our DFT code projects the states on free atoms' orbitals, made orthogonal by Löwdin's method, and our own script averages over energy, so counts and shares are approximate.", "A shell's centre is the mean energy of the middle 80% of its filled states, over all its element's atoms, and its marks are the means around their 10% and 90% points. Its count includes its share of the bonds, so a formally empty shell has one too.", "Energies are from the Fermi level, and states are counted down to −12 eV, or −17 for Sc 3d. A shell may have gaps between its marks, so its centre is a mean and needn't be a level. Weight in a distant band can pull a mark far out, and the centre too.", "Densities of states are of both spins, and are converged to about 5%, except beside narrow peaks and in dips. Those at the Fermi level are averaged over about 0.1 eV, so beside a steep edge they take in its tail.", "The rest of the states lies in shells that aren't named, such as most elements' outer s, or in no orbital, as between the atoms. Most metals' empty p shells aren't projected on, so their neighbours' counts and shares take in part of that weight.", "The d shell of Sc is wide enough to take in part of the neighbours' states, so its weight in the filled states and at the Fermi level can be too high.", "The remaining notes are on the crystal's structure and ground state.", "r²SCAN can give a metal moments that are too large, or that the real one lacks, and can choose the wrong order."], "caution": "The crystal's structure or ground state is in some doubt; see the notes after the results.", "structure": {"cell": {"a": 9.415, "b": 8.977, "c": 9.528}, "sites": [["Sc", "8l", 0, 0.2107, 0.2476], ["Sc", "8m", 0.2902, 0, 0.3142], ["Sc", "8n", 0.2743, 0.187, 0], ["Mg", "2a", 0, 0, 0], ["Mg", "2c", 0.5, 0.5, 0], ["Mn", "4g", 0, 0.3558, 0], ["Mn", "4j", 0.5, 0, 0.1204]], "relaxed_in": "r²SCAN", "starting_structure": "a calculated one from the Alexandria database"}, "values": {"filled_shells": {"Sc 3d": {"electrons_per_atom": 1.9, "centre_eV": -1.03, "lower_mark_eV": -2.8, "upper_mark_eV": -0.2}, "Mn 3d": {"electrons_per_atom": 5.7, "centre_eV": -2.75, "lower_mark_eV": -3.5, "upper_mark_eV": -0.8}}, "states_at_the_fermi_level_per_eV_per_atom": 0.96, "mean_states_per_eV_per_atom_in_ranges_from_the_fermi_level": {"−1.5 to 0 eV": 0.98, "−0.3 to 0 eV": 1.12, "0 to 0.3 eV": 1.12, "0 to 1.5 eV": 1.3}, "shares_at_the_fermi_level_percent": {"Sc 3d": 67, "Mn 3d": 12, "the rest": 21}, "states_at_the_fermi_level_per_eV_per_atom_of_its_element": {"Sc 3d": 0.96, "Mn 3d": 0.52}}, "ground_state": {"method": "r²SCAN", "program": "our DFT code", "energy_above_hull_meV_per_atom": 72, "magnetic_order": "antiferromagnetic", "kind_of_order_is_decided_in_this_method": false}, "notes_on_the_results": {"notes": ["Within 1.5 eV of the Fermi level the density of states, per eV and atom and averaged over about 0.1 eV, is highest (1.87) at the upper end of that range. Within 1.5 eV of the Fermi level it is lowest (0.67) at −1.00 eV.", "The remaining notes are on the crystal's structure and ground state.", "The magnetic order is undecided, since the lowest states are too close to rank with confidence.", "In its magnetic order, a distortion strains the crystal by up to 0.3% and shifts atoms by up to 0.07 Å, which is averaged out in the structure that is given."]}, "run_times": {"this_property": ["Our DFT code, r²SCAN single point with density of states (36 atoms, 75 k-points, 405-point k-mesh for the density of states, spin-polarised): 5.7 min on 16 vCPUs (AMD EPYC)."]}}